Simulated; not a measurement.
{"formula": "BaLaNiTe3", "space_group": "Cmcm", "property": "altermagnetism and spin splitting", "method": {"name": "r²SCAN+rVV10", "program": "dft", "known_error": "Its classing of a given order agreed with a second analysis for all 137 antiferromagnets in our tests, so it is as sure as the calculated order and structure."}, "notes": ["In the calculated order, spins are opposed in all of the Ni–Ni pairs at 4.56 Å and in none at 6.10 Å. The real crystal's pattern can be another.", "The values leave out spin–orbit coupling.", "The remaining notes are on the crystal's structure and ground state.", "The ground state's band edges weren't searched for again with spin–orbit coupling, so its gap with that may be too wide. The ground state's two gaps alone don't show whether spin–orbit coupling has inverted the bands.", "r²SCAN's large moments can open a gap in a chalcogenide or pnictide of Fe, Co or Ni that is really a metal, as FeSe is, though a real gap may also be over twice as wide.", "r²SCAN+rVV10 can choose the wrong magnetic order, or give one to a crystal that really has none."], "structure": {"cell": {"a": 4.559, "b": 14.32, "c": 12.037}, "sites": [["Ba", "4c", 0, 0.2546, 0.25], ["La", "4a", 0, 0, 0], ["Ni", "4c", 0, 0.5352, 0.25], ["Te", "4c", 0, 0.9389, 0.25], ["Te", "8f", 0, 0.3564, 0.5732]], "relaxed_in": "r²SCAN+rVV10", "starting_structure": "a calculated one from the Alexandria database"}, "values": {"is_altermagnet": false, "largest_spin_moment_within_a_sphere_μB": 0.85}, "ground_state": {"method": "r²SCAN+rVV10", "program": "dft", "energy_above_hull_meV_per_atom": 105, "magnetic_order": "antiferromagnetic"}, "notes_on_the_results": {"notes": ["It isn't an altermagnet, since a translation takes one spin's atoms to the other's, which makes the two spins' bands the same at every k-point. None of the orders that were searched is one."]}}